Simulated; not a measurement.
{"formula": "PdCr2Se4", "space_group": "Fd-3m", "property": "magnetocrystalline anisotropy and orbital moments", "method": {"name": "r²SCAN with spin–orbit coupling, by second variation with a local stand-in for r²SCAN's exchange–correlation kernel in the spins' response", "program": "dft", "known_error": "We haven't tested its orbital moments against measurements."}, "notes": ["Orbital moments are means over a site's atoms, within atomic spheres, in second variation, and positive where parallel to the atom's spin.", "The finest k-mesh has 125 points, with 161 empty bands and a smearing of 0.1 eV.", "The remaining notes are on the crystal's structure and ground state.", "Without a U, r²SCAN can turn an insulating sulfide or selenide with moments into a metal, as r²SCAN did GaV₄S₈ in our tests, though most such metals had no gap in HSE06 either.", "r²SCAN can give a metal moments that are too large, or that the real one lacks, and can choose the wrong order."], "structure": {"origin_choice": 2, "cell": {"a": 10.507}, "sites": [["Pd", "8a", 0.125, 0.125, 0.125], ["Cr", "16d", 0.5, 0.5, 0.5], ["Se", "32e", 0.2606, 0.2606, 0.2606]], "relaxed_in": "r²SCAN", "starting_structure": "a calculated one from the Alexandria database"}, "values": {"anisotropy_constant_MJ_per_m3": null, "spin_magnetisation_T": 0.42, "orbital_moments_μB": {"spins along a": {"Pd": 0.044, "Cr": -0.006, "Se": 0.003}}}, "ground_state": {"method": "r²SCAN", "program": "dft", "energy_above_hull_meV_per_atom": 72, "magnetic_order": "ferrimagnetic"}, "notes_on_the_results": {"notes": ["Spin–orbit coupling is added to the collinear state by second variation. In r²SCAN the spin moments within atomic spheres are Pd −0.29, Cr 2.86, Se −0.15 μB.", "The crystal and its order are cubic, so to second order in the coupling no direction is favoured. The fourth-order constant that is left isn't calculated. In a metal it is usually some hundredths of a MJ/m³, but can be much more where an atom has a large orbital moment."]}, "run_times": {"this_property": ["r²SCAN single point with force-theorem magnetic anisotropy (14 atoms, 5×5×5 k-mesh, spin-polarised): 82 s on 4 vCPUs (AMD EPYC)."]}}